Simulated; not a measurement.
{"formula": "Eu2Pt3Si5", "space_group": "Ibam", "property": "Mössbauer parameters", "of": {"nucleus": "151Eu"}, "method": {"name": "r²SCAN", "program": "dft", "known_error": "In our tests its isomer shifts missed 26 measured ones by 1.3 mm/s on average, of a range of 14."}, "notes": ["The parameters are for atoms at rest. Velocities are for the γ ray of 21.54 keV. The coupling is eQVzz, for the ground level's tabulated quadrupole moment Q of +903 mb (Stone, IAEA, INDC(NDS)-0833, 2021).", "The isomer shift is against EuF₃, from the density at the nucleus by a straight line that is fitted to the measured shifts of 26 sites. It spreads the shifts of Eu(II) about half as widely again as they are measured. For Eu(III) it has held only in oxides and a fluoride. Beside Cl and Br, r²SCAN left that ion partly divalent, and its shift 4 mm/s too low. We haven't compared this nucleus's calculated couplings with measured ones.", "Spin–orbit coupling is left out, which can move the gradients at and beside Eu and Pt. In our tests it moved some heavy elements' by next to nothing, and Bi's in Bi₂Se₃ by over half.", "The gradients are those of the magnetic state, whose order, uneven filling of the orbitals or slight distortion can give a site a gradient or an asymmetry that the structure's symmetry forbids.", "In a metal, Eu that is really trivalent or of intermediate valence can come out too nearly divalent, with a shift that is several mm/s too low.", "Where the asymmetry is near 1, the signs and Vzz's axis say little.", "The remaining notes are on the crystal's structure and ground state.", "r²SCAN puts Eu's filled 4f levels too high, which narrows the gap of a compound of divalent Eu or closes it, and its volume can be 5% too small. It also binds trivalent Eu too weakly, by about 0.6 eV for each Eu atom beyond its usual error, in our test against measurement.", "r²SCAN can choose the wrong magnetic order in a metal."], "values": {"sites": {"Eu": {"isomer_shift_mm_per_s": -8.2, "quadrupole_coupling_mm_per_s": 7.55, "Vzz_1e21_V_per_m2": 6.01, "asymmetry": 0.97, "Vzz_axis": "at 56° to its shortest bond (to Si)"}}}, "structure": {"cell": {"a": 10.029, "b": 11.63, "c": 6.029}, "sites": [["Eu", "8j", 0.2326, 0.3706, 0], ["Pt", "4a", 0, 0, 0.25], ["Pt", "8j", 0.1122, 0.6359, 0], ["Si", "4b", 0.5, 0, 0.25], ["Si", "8g", 0, 0.2298, 0.25], ["Si", "8j", 0.149, 0.1114, 0]], "relaxed_in": "r²SCAN", "starting_structure": "a measured one from the Crystallography Open Database"}, "ground_state": {"method": "r²SCAN", "program": "dft", "energy_above_hull_meV_per_atom": 0, "magnetic_order": "antiferromagnetic"}, "notes_on_the_results": {"notes": ["No hyperfine field is given, since in our tests at Eu and Gd its contact part was 3 to 8 times the whole measured field.", "The remaining notes are on the crystal's structure and ground state.", "Spin–orbit coupling takes the ground state's density of states at the Fermi level from 0.42 to 0.56 per eV per atom."]}, "run_times": {"this_property": ["r²SCAN single point with electric field gradients, 2 runs (20 atoms, spin-polarised): 95 s (288 k-points) and 2.8 min (576 k-points) on 16 vCPUs (AMD EPYC)."]}}